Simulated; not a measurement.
{"formula": "Cs2SrBr3Cl", "space_group": "Immm", "property": "band gap", "method": {"name": "HSE06, without phonons or spin–orbit coupling, but for the values that name the coupling", "program": "dft"}, "notes": ["Coordinates of k are in the reciprocal axes of the conventional cell."], "structure": {"cell": {"a": 5.584, "b": 5.844, "c": 18.123}, "sites": [["Cs", "4i", 0, 0, 0.3601], ["Sr", "2a", 0, 0, 0], ["Br", "2d", 0.5, 0, 0.5], ["Br", "4i", 0, 0, 0.1658], ["Cl", "2b", 0, 0.5, 0.5]], "relaxed_in": "r²SCAN+rVV10", "starting_structure": "a calculated one from the Alexandria database"}, "values": {"band_gap_eV": 5.58, "gap_type": "indirect", "valence_top_at": "zone-boundary point k = (0.5, 0.5, 0)", "conduction_bottom_at": "Γ", "least_direct_gap_eV": 5.64, "least_direct_gap_at": "Γ", "band_gap_with_spin_orbit_eV": 5.49}, "ground_state": {"method": "r²SCAN+rVV10", "program": "dft", "energy_above_hull_meV_per_atom": 45, "band_gap_eV": 4.96, "magnetic_order": "none"}, "notes_on_the_results": {"notes": ["The gap with spin–orbit coupling is HSE06's, less the 0.09 eV that the coupling takes from the gap in r²SCAN on this structure.", "In r²SCAN the coupling makes the gap direct."], "on_the_method": {"known_error": "In our tests on ten ionic halides to which it gave 4 to 6 eV, HSE06 was 1.1 to 2.6 eV narrower than the measured band gap."}}, "run_times": {"this_property": ["HSE06 single point with band energies (7 atoms, 25 k-points, bands at 5 k-points): 10 s on 16 vCPUs (Intel Xeon).", "r²SCAN single point, 2 runs (7 atoms): 10 s (147 k-points) and 11 s (32 k-points) on 4 vCPUs (Intel Xeon).", "r²SCAN single point with band energies, 2 runs (7 atoms, 32 k-points): 11 s (bands at 19 k-points) and 25 s (bands at 61 k-points) on 4 vCPUs (Intel Xeon).", "r²SCAN+SOC single point with band energies (7 atoms, 32 k-points, with a search for the band edges over many further k-points): 12 s on 16 vCPUs (Intel Xeon).", "Together these used 9.7 vCPU-minutes.", "Of these, the runs added for a study of the band edges with spin–orbit coupling (methods run: r²SCAN, r²SCAN+SOC) used 7.0 vCPU-minutes.", "A calculation may also rest on runs that weren't added for it."]}}